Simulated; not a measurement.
{"reaction": "AlEt3 → AlEt2 + Et", "what": "Loss of Et from triethylaluminium as a radical, in the gas", "ligands": {"Et": "ethyl"}, "about": "Each species is calculated as one uncharged molecule in vacuum, in its lowest form found, whatever its form in a real solid, liquid or vapour. Molecules are chosen to fill series, and some have never been made.", "series": ["Loss of Et from MEt3 as a radical, in the gas", "Loss of X from AlEt2X as a radical, in the gas", "Loss of X from AlX3 as a radical, in the gas", "Loss of Et from AlEt2Z as a radical, in the gas", "Loss of Et from AlEtZ2 as a radical, in the gas", "Loss of Et from AlEtₙCl₃₋ₙ as a radical, in the gas", "Loss of Et from AlEtₙH₃₋ₙ as a radical, in the gas", "Loss of Et from AlEtₙ as a radical, in the gas"], "method": {"program": "The DFT code, in Gaussian basis sets, with all electrons and scalar relativity (X2C).", "structures": "Shapes, conformers and spins were searched with the learned potential OrbMol-v2. The lowest few of each spin were then relaxed in PBE0-D3(BJ), which also gave the harmonic vibrations. That used x2c-TZVPPall on C and H, and the energies' basis on other atoms.", "energies": "Single points on those structures, each with a search for lower electronic states, in x2c-TZVPPall (quadruple zeta from K on) with added diffuse functions, and with no counterpoise correction. Open shells are unrestricted, and so is a singlet where that lowers it. Each species has the spin that is lowest in ωB97M-V, which is the main method. ωB97M(2) is a double hybrid.", "CCSD(T)": "On restricted Hartree–Fock orbitals, in x2c-TZVPPall, plus MP2's change on going to x2c-QZVPPall with added diffuse functions. Hf to Hg instead have cc-pwCVTZ-PP and cc-pwCVQZ-PP, with core potentials. The valence is correlated, with any shells just under it, and the rest is frozen. It isn't extrapolated to a complete basis.", "thermal_terms": "An ideal gas at 1 bar, of rigid rotors with PBE0-D3(BJ)'s unscaled harmonic vibrations. The entropy of modes under about 100 cm⁻¹ is damped by Grimme's formula. Only one conformer counts, so entropies and free energies of floppy molecules are rough. All the methods share these terms, and the spin–orbit shift.", "charges_and_bond_orders": "Intrinsic charges and spin populations come from the DFT code's own form of intrinsic atomic orbitals, and bond orders are Wiberg–Mayer indices in similar orbitals.", "spin_orbit_coupling": "Only degenerate radicals' first-order lowering is counted, from their PBE0 orbitals, or for a free atom from the DFT code's built-in PBE atom."}, "check_against_measurements": "This reaction counts as unchecked, as the check had too few cases like it. On 36 measured main-group bond enthalpies (nearly all to H, halogens or alkyls, and none of them to Ga or In), ωB97M-V is off by a mean of 10 kJ/mol (3.1%), and passes the marks that were set beforehand.", "check_of_the_search": "Of 139 random reactions that were searched again, with 2.5 times the effort and other random starts, 0 of 263 species and 2 of 32 saddles came out over 4 kJ/mol lower. The largest fall in a barrier was 41 kJ/mol (13%). The reaction enthalpies moved by a mean of 0.1 kJ/mol (0.04%). That leaves out 1 whose repeat hadn't ended.", "products_less_reactants": {"enthalpy_at_298_K_kJ_per_mol": {"ωB97M-V": 328.9, "PBE0-D3(BJ)": 302.2, "r²SCAN-D4": 290.0, "ωB97M(2)": 325.6, "CCSD(T)": 320.1}, "agreement": "The 5 values agree on its sign. They span 39 kJ/mol, or 12% of ωB97M-V's.", "its_parts_kJ_per_mol": {"ωB97M-V electronic energy": 341.3, "spin–orbit shift": 0.0, "PBE0-D3(BJ) zero-point energy": -15.4, "heating to 298 K": 3.0}, "PBE0-D3(BJ)_entropy_at_298_K_J_per_mol_K": 187, "ωB97M-V_Gibbs_energy_at_1_bar_kJ_per_mol": {"298 K": 273, "500 K": 234, "700 K": 194}, "D3(BJ)_dispersion's_part_of_PBE0's_value_kJ_per_mol": 9.5}, "the_broken_bond_in_PBE0-D3(BJ)": {"ligand": "Et", "distances_Å": {"Al–C": 1.967}, "bond_order": 0.82, "relaxed_force_constant_N_per_m": 216, "ligand's_intrinsic_charge_e": -0.37, "ligand's_Bader_charge_e": -0.76, "electronic_energy_to_part_the_unrelaxed_fragments_kJ_per_mol": 356, "their_relaxation_afterwards_kJ_per_mol": {"the rest": -1, "the ligand": -41}}, "ceilings_on_the_rate": {"method": "A rough ceiling, as no path was searched: the equilibrium constant, times the rate at which the two products would rejoin if every collision of hard spheres 5 Å across did so, and at most kT/h. A barrier to rejoining, a change of spin or the need to line up makes the real rate lower, perhaps by powers of ten. It's the forward rate alone, in the high-pressure limit, so a small molecule at a reactor's pressure can be far slower, and a surface far faster. The rates aren't checked against measurements, and an error of 10 kJ/mol changes one 8-fold at 300 °C. The methods share their entropies, whose error can be tenfold too, and isn't in the spread.", "200 °C": {"log10_of_the_rate_per_s": {"ωB97M-V": -16.5, "PBE0-D3(BJ)": -13.5, "r²SCAN-D4": -12.2, "ωB97M(2)": -16.1, "CCSD(T)": -15.5}, "spread_across_methods_in_powers_of_ten": 4.3, "in_ωB97M-V": {"set_by": "the products' parting", "ΔH_kJ_per_mol": 328, "log10_of_the_prefactor_of_exp(−ΔH/RT)_per_s": 19.8}}, "300 °C": {"log10_of_the_rate_per_s": {"ωB97M-V": -10.1, "PBE0-D3(BJ)": -7.7, "r²SCAN-D4": -6.6, "ωB97M(2)": -9.8, "CCSD(T)": -9.3}, "spread_across_methods_in_powers_of_ten": 3.5, "in_ωB97M-V": {"set_by": "the products' parting", "ΔH_kJ_per_mol": 328, "log10_of_the_prefactor_of_exp(−ΔH/RT)_per_s": 19.7}}, "400 °C": {"log10_of_the_rate_per_s": {"ωB97M-V": -5.7, "PBE0-D3(BJ)": -3.6, "r²SCAN-D4": -2.6, "ωB97M(2)": -5.4, "CCSD(T)": -5.0}, "spread_across_methods_in_powers_of_ten": 3.0, "in_ωB97M-V": {"set_by": "the products' parting", "ΔH_kJ_per_mol": 327, "log10_of_the_prefactor_of_exp(−ΔH/RT)_per_s": 19.7}}}, "species": [{"species": "AlEt3", "name": "triethylaluminium", "formula": "C6H15Al", "spin": "singlet", "starts_relaxed": {"by the learned potential": 32, "by DFT, until clearly higher": 3}, "in_PBE0-D3(BJ)": {"bonds_to_the_centre": [{"ligand": "Et", "count": 3, "distances_Å": {"Al–C": 1.967}, "bond_order": 0.82, "relaxed_force_constant_N_per_m": 216, "ligand's_intrinsic_charge_e": -0.37}], "angles_degrees": {"C–Al–C": [120]}, "centre's_charge_e": {"intrinsic": 1.12, "Bader": 2.27}, "dipole_moment_D": 0.02, "highest_filled_level_eV": -6.91, "orbital_gap_eV": 6.44, "zero_point_energy_kJ_per_mol": 506.6, "entropy_at_298_K_J_per_mol_K": 437, "strongest_harmonic_infrared_bands_[cm⁻¹,km/mol]": [[652, 193], [3007, 70], [3030, 155], [3090, 109], [3102, 104]], "atoms_Å": "Al 0.000 0.000 0.000; C 2.726 -1.173 0.277; C 1.542 -1.016 -0.677; H 3.141 -0.205 0.565; H 2.434 -1.675 1.203; H 3.542 -1.755 -0.160; H 1.177 -2.004 -0.990; H 1.870 -0.548 -1.614; C -1.163 1.589 2.236; C 0.007 0.689 1.842; H -1.109 1.916 3.279; H -2.123 1.083 2.108; H -1.203 2.491 1.620; H 0.057 -0.178 2.516; H 0.959 1.208 2.010; C -1.438 -0.164 -2.606; C -1.563 0.302 -1.155; H -1.220 -1.233 -2.669; H -2.350 0.013 -3.183; H -0.625 0.350 -3.125; H -2.421 -0.189 -0.676; H -1.816 1.369 -1.119"}}, {"species": "AlEt2", "name": "diethylaluminium", "formula": "C4H10Al", "spin": "doublet", "⟨S²⟩_in_ωB97M-V": 0.751, "starts_relaxed": {"by the learned potential": 32, "by DFT, until clearly higher": 3}, "in_PBE0-D3(BJ)": {"bonds_to_the_centre": [{"ligand": "Et", "count": 2, "distances_Å": {"Al–C": 1.98}, "bond_order": 0.86, "relaxed_force_constant_N_per_m": 195, "ligand's_intrinsic_charge_e": -0.36}], "angles_degrees": {"C–Al–C": [116]}, "centre's_charge_e": {"intrinsic": 0.71, "Bader": 1.47}, "centre's_intrinsic_spin_population": 0.8, "dipole_moment_D": 0.56, "highest_filled_level_eV": -4.94, "orbital_gap_eV": 3.11, "zero_point_energy_kJ_per_mol": 335.4, "entropy_at_298_K_J_per_mol_K": 369, "strongest_harmonic_infrared_bands_[cm⁻¹,km/mol]": [[593, 50], [2998, 43], [3034, 138], [3094, 52], [3108, 61]], "atoms_Å": "Al 0.000 0.000 0.000; C 2.149 -1.447 -1.561; C 1.877 -0.430 -0.459; H 1.711 -1.133 -2.512; H 3.218 -1.599 -1.731; H 1.716 -2.421 -1.323; H 2.348 0.534 -0.698; H 2.347 -0.746 0.483; C -1.675 1.776 1.787; C -0.256 1.355 1.421; H -1.692 2.529 2.580; H -2.202 2.197 0.929; H -2.268 0.927 2.134; H 0.337 2.225 1.107; H 0.269 0.959 2.302"}}, {"species": "Et", "name": "ethyl radical", "formula": "C2H5", "smiles": "[CH2]C", "spin": "doublet", "⟨S²⟩_in_ωB97M-V": 0.753}], "run_times": ["search over shapes, conformers and spins, with the learned potential OrbMol-v2, 3 runs (7 to 22 atoms): 14 to 159 s each on 4 vCPUs (AMD EPYC, Intel Xeon).", "PBE0-D3(BJ) relaxations and vibrations, in the DFT code (22 atoms): 84 s on 8 vCPUs (AMD EPYC).", "single points in four functionals, with PBE0's charges and bond orders, in the DFT code (22 atoms): 69 s on 8 vCPUs (AMD EPYC).", "PBE0-D3(BJ) relaxations and vibrations, in the DFT code, 2 runs (7 to 15 atoms): 20 to 117 s each on 4 vCPUs (AMD EPYC).", "single points in four functionals, with PBE0's charges and bond orders, in the DFT code, 2 runs (7 to 15 atoms): 19 to 72 s each on 4 vCPUs (AMD EPYC).", "CCSD(T) in a triple-zeta basis, and MP2 in a quadruple-zeta one, in the DFT code, 2 runs (15 to 22 atoms): 125 to 281 s each on 16 vCPUs (AMD EPYC).", "CCSD(T) in a triple-zeta basis, and MP2 in a quadruple-zeta one, in the DFT code (7 atoms): 9 s on 4 vCPUs (AMD EPYC).", "PBE0-D3(BJ) single points of the two unrelaxed fragments, in the DFT code (15 atoms): 5 s on 4 vCPUs (AMD EPYC)."]}